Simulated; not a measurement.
{"formula": "BaCo3V2O8(OH)2", "space_group": "R-3m", "property": "relaxed structure and formation energy", "method": {"name": "r²SCAN+U (U = 2.3 eV on Co and 1 eV on V)", "program": "dft", "known_error": "On oxides and halides with a U in our tests, it missed measured formation enthalpies by 0.03 eV per atom and volumes by 1% on average. Its competing phases and elements may have used any of our builds. Put on one zero, their energies agreed within 0.13 meV per atom in nine of ten, but about one magnetic run in fifty ended in another state."}, "notes": ["The hull is built from a list of measured and predicted phases of these elements, in the same method. Most of those were relaxed by a learned potential and then loosely by DFT, which in a few left the potential's cell as it was.", "The energies of the metals with a U, and of O₂, F₂ and Cl₂, each have a shift that is fitted to measured formation enthalpies.", "A label such as O1 counts that element's sites, in the structure's order.", "The formation energy is relative to bcc Ba, Co's fitted energy, V's fitted energy, O₂'s fitted energy and H₂ molecules.", "Our list of phases has no other structure of this formula, so none was compared.", "Its gap is called direct or indirect in the zone of the magnetic cell, which is twice as large as the crystal's primitive cell and folds its bands.", "In our tests on oxides, the gap in r²SCAN with a U missed measured ones by 0.5 eV on average, and was about as often too wide as too narrow.", "r²SCAN+U can choose the wrong magnetic order, or give one to a crystal that really has none."], "caution": "Some of these results are doubtful; see the notes after them.", "structure": {"cell": {"a": 5.911, "c": 21.1}, "sites": [["Ba", "3a", 0, 0, 0], ["Co", "9d", 0.5, 0, 0.5], ["V", "6c", 0, 0, 0.4134], ["O", "6c", 0, 0, 0.2126], ["O", "6c", 0, 0, 0.3345], ["O", "18h", 0.162, 0.838, 0.5612], ["H", "6c", 0, 0, 0.2596]], "relaxed_in": "r²SCAN+U (U = 2.3 eV on Co and 1 eV on V)", "before_relaxation": {"source": "a measured one from the Crystallography Open Database", "space_group": "R-3m", "cell": {"a": 5.921, "c": 21.016}, "sites": [["Ba", "3a", 0, 0, 0], ["Co", "9d", 0.5, 0, 0.5], ["V", "6c", 0, 0, 0.4134], ["O", "6c", 0, 0, 0.2108], ["O", "6c", 0, 0, 0.3344], ["O", "18h", 0.1622, 0.8378, 0.5614], ["H", "6c", 0, 0, 0.2494]]}}, "values": {"formation_energy_eV_per_atom": -2.021, "energy_above_hull_meV_per_atom": 0, "band_gap_eV": 2.82, "gap_is_direct": false, "least_direct_gap_eV": 2.84, "density_g_per_cm3": 4.51, "volume_Å3_per_atom": 11.82, "magnetic_order": "antiferromagnetic", "kind_of_order_is_decided_in_this_method": true, "net_moment_μB_per_formula_unit": 0.0, "dimensions_of_bonding": 3, "is_polar": false, "nearest_neighbours_Å": {"O–H": 0.99, "V–O": 1.66, "Co–O": 1.96, "Ba–O": 2.83}, "neighbours": {"Ba": "12 O (6 at 2.83 and 6 at 3.41 Å)", "Co": "6 O (2 at 1.96 and 4 at 2.16 Å) [CoO₆ octahedron]", "V": "4 O (1 at 1.66 and 3 at 1.74 Å) [VO₄ tetrahedron]", "O1": "1 H at 0.99 Å and 3 Co at 1.96 Å", "O2": "1 H at 1.58 Å (bonded to another atom), 1 V at 1.66 Å and 3 Ba at 3.41 Å", "O3": "1 V at 1.74 Å, 2 Co at 2.16 Å and 1 Ba at 2.83 Å", "H": "1 O at 0.99 Å, facing 1 O at 1.58 Å (O–H···O 180°)"}, "shortest_distances_of_other_pairs_Å": {"Co–Co": 2.96, "Co–V": 3.47, "V–V": 3.65, "Ba–V": 3.81, "Ba–Co": 3.91}, "lowest_mixture_of_other_formulas": [{"formula": "Co5V2O8(OH)4", "space_group": "C2/m", "share_of_atoms": 0.639, "formation_energy_eV_per_atom": -1.614, "structure_is_by_analogy": true}, {"formula": "Ba3V2O8", "space_group": "R-3m", "share_of_atoms": 0.181, "formation_energy_eV_per_atom": -3.077, "structure_is_from": "the Materials Project"}, {"formula": "BaCo2V2O8", "space_group": "I4_1/acd", "share_of_atoms": 0.181, "formation_energy_eV_per_atom": -2.327, "structure_is_from": "the Materials Project"}], "energy_above_that_mixture_meV_per_atom": -14}, "measured": ["Measured at 298 K: a = 5.921 Å and c = 21.016 Å (Acta Crystallographica C, 2013; COD 2018771). The relaxed volume is 0.1% larger. In the measured cell, the relaxed fractional coordinates put every atom but H within 0.04 Å of its measured place, and every H within 0.22 Å. A measured place of H is often rough, above all where it was found with X-rays, which hardly see H and put it too near the atom that it is bonded to.", "Measured: volume 11.82 Å³/atom (298 K, diffraction)."], "notes_on_the_results": {"notes": ["DFT reaches this structure both by itself and after a learned potential has taken the relaxation's first steps. No distortion of lower symmetry was looked for, except any that an order of spins or orbitals brings, so the crystal may be unstable against one.", "Through its 12 O, Ba shares edges with 6 Ba, 6 Co and 6 V. Through its 6 O, Co shares edges with 2 Ba and 4 Co, and corners with 4 V. Through its 4 O, V shares edges with 3 Ba, and corners with 6 Co.", "The relaxed crystal is itself among the listed phases, and the Materials Project or the COD lists a sample in its space group.", "Occupations of the d shells' natural orbitals, out of 1 for each spin, with U = 2.3 eV on Co and 1 eV on V: Co, majority 1.00 × 3, 0.99, 0.98 and minority 0.99 × 2, 0.14, 0.09, 0.05; V, majority 0.36, 0.35, 0.34, 0.30, 0.29 and minority 0.36, 0.35, 0.34, 0.29, 0.28.", "The electrons with a U may settle in several states, and this is the lowest that a search found in this cell. The orbitals with a U have less symmetry than the starting structure, and the atoms were free to follow."]}, "run_times": {"relaxation_and_ground_state": ["r²SCAN+U single point, 8 runs (18 atoms): from 6 s (50 k-points, light settings) to 74 s (50 k-points, spin-polarised) on 4 vCPUs (AMD EPYC), summing to 2.8 min.", "r²SCAN+U single point, 6 runs (spin-polarised, light settings): from 10 s (18 atoms, 50 k-points) to 40 s (36 atoms, 32 k-points) on 16 vCPUs (AMD EPYC), summing to 2.1 min.", "r²SCAN+U search for the lowest filling of the orbitals, 3 runs (spin-polarised, light settings): from 73 s (36 atoms, 8 k-points) to 5.2 min (18 atoms, 16 k-points) on 4 vCPUs (AMD EPYC), summing to 8.2 min.", "r²SCAN+U relaxation, 7 runs (spin-polarised): from 14 s (18 atoms, 50 k-points, 6 steps) to 2.6 min (36 atoms, 100 k-points, 5 steps) on 16 vCPUs (AMD EPYC), summing to 5.2 min.", "r²SCAN+U single point with band energies, 3 runs (36 atoms, 100 k-points, spin-polarised): from 1.8 min (bands at 34 k-points) to 5.0 min (bands at 60 k-points) on 16 vCPUs, summing to 9.4 min.", "Together these used 5.2 vCPU-hours."]}}